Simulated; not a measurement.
{"formula": "YO", "space_group": "Fddd", "property": "electric field gradients and quadrupole couplings", "method": {"name": "r²SCAN", "program": "dft", "known_error": "In our tests on 74 crystals, 83 quadrupole couplings of various elements lay typically 10% from the measured ones, and within 25% four times in five, though small ones can be far off."}, "notes": ["The gradients are for atoms at rest. Vzz is the tensor's principal value of largest size. A coupling is the size of eQVzz/h, for the isotope's tabulated quadrupole moment Q (Stone, IAEA, INDC(NDS)-0833, 2021)."], "caution": "Some of these results are doubtful; see the notes after them.", "values": {"sites": {"Y": {"Vzz_1e21_V_per_m2": 15.7, "asymmetry": 0.97}, "O": {"Vzz_1e21_V_per_m2": -1.36, "asymmetry": 0.56, "Vzz_axis": "at 47° to its shortest bond (to Y)", "isotope": "17O", "quadrupole_coupling_size_MHz": 0.845, "highest_NQR_line_MHz": 0.24}}}, "structure": {"origin_choice": 2, "cell": {"a": 7.453, "b": 8.406, "c": 10.344}, "sites": [["Y", "16f", 0.125, 0.3338, 0.125], ["O", "16g", 0.125, 0.125, 0.2593]], "relaxed_in": "r²SCAN", "starting_structure": "a calculated one from the Alexandria database"}, "ground_state": {"method": "r²SCAN", "program": "dft", "energy_above_hull_meV_per_atom": 76, "magnetic_order": "none"}, "notes_on_the_results": {"notes": ["By Löwdin's projections, O's p orbital along the axis of Vzz holds 1.68 electrons, and the two across it 1.66 each on average. These counts move charge from anions to cations, so they compare only between sites with like neighbours, and to about 0.03 electron. In our tests an imbalance of under 0.2 electron followed the gradient poorly.", "At Y, a coarser mesh of k-points may change the gradient by up to a quarter, or by 0.04 × 10²¹ V/m² where it is small.", "Where the asymmetry is near 1, Vzz's sign and axis say little.", "The remaining notes are on the crystal's structure and ground state.", "The ground state's bands, in r²SCAN, touch or overlap only slightly, and that functional can close a real gap."]}, "run_times": {"this_property": ["r²SCAN single point with electric field gradients, 2 runs (8 atoms): 7 s (1,152 k-points) and 12 s (2,400 k-points) on 16 vCPUs (AMD EPYC).", "r²SCAN single point (8 atoms, 576 k-points): 20 s on 4 vCPUs (AMD EPYC).", "Together these used 6.4 vCPU-minutes."]}}